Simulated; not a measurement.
{"formula": "C9H9NO2", "space_group": "P-1", "property": "refractive index and optical absorption", "method": {"name": "r²SCAN+rVV10 by independent particles, moved to HSE06's gap, without excitons, local fields, phonons or spin–orbit coupling", "program": "dft", "known_error": "In our tests on three crystals of molecules or rare-gas atoms the refractive index was 6 to 9% too high, partly because their relaxed cells are denser than the measured ones."}, "notes": ["Local fields, which are strong in a molecule or a molecular ion, would lower the index most along its bonds, and can halve the birefringence, though they hardly changed a carbonate's.", "The onsets rest on HSE06's gap, which is too narrow in such crystals, and leave out excitons, which lower a real edge and so take back much of that error, or reverse it. In our two tests, that gap lay 0.3 and 0.4 eV above the measured edge of absorption.", "Coordinates of k are in the reciprocal axes of the conventional cell.", "The remaining notes are on the crystal's structure and ground state.", "In a crystal of molecules, the gap in r²SCAN+rVV10 was typically 35 to 45% narrower than by G₀W₀ in our tests."], "values": {"refractive_index_at_long_wavelengths": 1.81, "electronic_permittivity": 3.26, "refractive_index_at_589_nm": 1.87, "refractive_index_at_589_nm_by_polarisation": {"at 35° from a": 1.54, "at 33° from c": 1.93, "at 55° from b": 2.09}, "birefringence_at_long_wavelengths": 0.472, "birefringence_at_589_nm": 0.549, "abbe_number": 17, "onset_of_direct_absorption_at_1_per_μm_eV": 3.99, "onset_above_band_gap_eV": 0.02, "onset_of_direct_absorption_at_10_per_μm_eV": 4.15, "direct_absorption_at_589_nm_per_μm": 0, "efficiency_of_an_ideal_solar_cell_0.5_μm_thick_by_direct_absorption_percent": 0.0}, "structure": {"cell": {"a": 7.114, "b": 7.891, "c": 8.151, "alpha": 61.98, "beta": 81.83, "gamma": 65.18}, "sites": [["C", "2i", 0.0221, 0.3952, 0.273], ["C", "2i", 0.066, 0.792, 0.3582], ["C", "2i", 0.1142, 0.0991, 0.5787], ["C", "2i", 0.1569, 0.196, 0.3927], ["C", "2i", 0.1591, 0.4964, 0.6642], ["C", "2i", 0.2018, 0.5913, 0.4782], ["C", "2i", 0.236, 0.797, 0.9088], ["C", "2i", 0.2615, 0.8826, 0.7033], ["C", "2i", 0.2994, 0.284, 0.8035], ["H", "2i", 0.0564, 0.4689, 0.1293], ["H", "2i", 0.1028, 0.8644, 0.215], ["H", "2i", 0.0813, 0.7967, 0.9401], ["H", "2i", 0.252, 0.8983, 0.9577], ["H", "2i", 0.2984, 0.1153, 0.3436], ["H", "2i", 0.3399, 0.512, 0.4236], ["H", "2i", 0.3533, 0.6382, 0.9823], ["H", "2i", 0.4337, 0.9709, 0.1549], ["H", "2i", 0.4996, 0.2159, 0.6103], ["O", "2i", 0.2586, 0.2159, 0.9703], ["O", "2i", 0.4015, 0.7793, 0.6392], ["N", "2i", 0.4679, 0.1715, 0.7459]], "relaxed_in": "r²SCAN+rVV10", "starting_structure": "a measured one from the Crystallography Open Database"}, "ground_state": {"method": "r²SCAN+rVV10", "program": "dft", "energy_above_hull_meV_per_atom": 154, "magnetic_order": "none"}, "notes_on_the_results": {"notes": ["Every transition is moved up by 0.81 eV, which makes the least direct gap 3.99 eV, as in HSE06. The band gap in HSE06 is 3.97 eV, and without phonons nothing is absorbed between the two.", "The transition across r²SCAN+rVV10's least direct gap, at a point near k = (0.56, 0.16, −0.13), is weak: its Kane energy 2|p|²/m is 0.27 eV, as a mean over polarisations. The first transition at that point whose mean Kane energy is 1 eV or more lies 0.98 eV higher.", "The polarisations' onsets lie close together: their spread, from where one reaches 1 per μm to where all do, is 0.06 eV.", "Up to 11 eV, the mean ε₂, smoothed by 0.1 eV, has 5 peaks, of which the lowest in energy and the most prominent are 3.8 at 4.4 eV, 4.3 at 5.0 eV, 3.5 at 6.5 eV and 1.5 at 8.8 eV.", "The remaining notes are on the crystal's structure and ground state.", "Its volume ends 5% smaller than in the measured structure from which it began. The calculation leaves out thermal and zero-point expansion."]}, "run_times": {"this_property": ["HSE06 single point with band energies (42 atoms, 18 k-points, bands at 11 k-points): 14 s on 16 vCPUs (AMD EPYC).", "r²SCAN+rVV10 single point with independent-particle optics (42 atoms, 48 k-points, 157 bands, k·p interpolation between the k-points): 19 s on 16 vCPUs (AMD EPYC).", "r²SCAN+rVV10 single point with independent-particle optics (42 atoms, 48 k-points, 1 k-point for the optics, 57 empty bands): 15 s on 16 vCPUs (AMD EPYC).", "Together these used 13 vCPU-minutes."]}}